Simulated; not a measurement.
{"formula": "TlSeS", "space_group": "C2", "property": "Bader charges", "method": {"name": "r²SCAN+rVV10, with Bader's analysis of the density", "program": "our DFT code", "known_error": "In our tests on over 100 crystals, our DFT code's and VASP's mean charges of an element differed by 0.01 e in the median, and by about 0.3 e at most, in perchlorates, where our DFT code's match a calculation with all the electrons."}, "notes": ["A Bader charge is not an oxidation state: in a salt it's usually smaller, and in an alloy it also counts how the atoms share the space.", "Our own script averages the atoms' charges, and gives any maximum of the density on a bond between two like atoms of a non-metal or metalloid to those atoms.", "The values leave out spin–orbit coupling.", "The remaining notes are on the crystal's structure and ground state.", "Without spin–orbit coupling, a narrow gap in r²SCAN+rVV10 of a compound of Sb, Te, Hg or Tl can be too wide as well as too narrow.", "With spin–orbit coupling a gap in r²SCAN+rVV10 is usually too narrow, so it needn't be nearer the real one than the gap without."], "structure": {"cell": {"a": 9.474, "b": 7.716, "c": 5.224, "beta": 122.55}, "sites": [["Tl", "4c", 0.1347, 0, 0.3782], ["Se", "4c", 0.225, 0.2662, 0.9758], ["S", "4c", 0.0319, 0.4798, 0.8396]], "relaxed_in": "r²SCAN+rVV10", "starting_structure": "a calculated one from the Alexandria database"}, "values": {"mean_charges_e": {"Tl": 0.56, "Se": -0.33, "S": -0.24}, "mean_basin_volumes_Å3": {"Tl": 29.2, "Se": 29.1, "S": 22.2}}, "ground_state": {"method": "r²SCAN+rVV10", "program": "our DFT code", "energy_above_hull_meV_per_atom": 40, "magnetic_order": "none"}, "run_times": {"this_property": ["Our DFT code, r²SCAN+rVV10 single point with Bader charges (6 atoms, 252 k-points): 17 s on 4 vCPUs (Intel Xeon)."]}}